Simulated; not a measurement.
{"formula": "InGa3", "space_group": "Cmcm", "property": "optical response and colour of a metal", "method": {"name": "r²SCAN", "program": "dft", "known_error": "In our tests on 21 metals, its reflectance near 633 nm missed the measured one by 4 percentage points in the median, but by 19 to 28 in copper, TiN and AuAl₂, and in an earlier test by 38 in VN."}, "notes": ["The spectrum is that of independent particles, without local fields or spin–orbit coupling. The free electrons' damping isn't calculated, but taken as 0.1 eV. The transitions between bands are smeared by 0.1 eV, and their lifetimes, which would smooth peaks and dips, are left out.", "A reflectance is a flat surface's at normal incidence, and the colour is that of its mirror reflection in daylight. They and ε are means over polarisations. The film is free-standing and has that mean ε, and the sunlight is AM1.5G. The sphere is far smaller than the wavelength, and a value for a range is a mean over photon energy.", "The lowest plasmon is taken as the first energy at which ε₁ rises through zero with an ε₂ under 2, or under 5 if that zero is sharp. The strongest peak of energy loss can lie far higher. Over 8 eV ε₁ often grazes zero, so the plasmon can be many eV wide, and another zero could have counted. Its energy hasn't been tested against measurement."], "structure": {"cell": {"a": 4.443, "b": 11.144, "c": 6.585}, "sites": [["In", "4c", 0, 0.0592, 0.25], ["Ga", "4c", 0, 0.7799, 0.25], ["Ga", "8f", 0, 0.3803, 0.0463]], "relaxed_in": "r²SCAN", "starting_structure": "a calculated one from the Alexandria database"}, "values": {"unscreened_plasma_energy_of_free_electrons_eV": 7.15, "least_unscreened_plasma_energy_over_polarisations_eV": 6.78, "polarisation_of_plasmon_and_onset": "none, as they are those of the mean ε", "lowest_plasmon_eV": 12.85, "interband_onset_eV": null, "reflectance_percent": {"450 nm": 88, "550 nm": 87, "633 nm": 87, "650 nm": 87}, "permittivity_at_633_nm": {"ε1": -51, "ε2": 32}, "interband_ε2": {"0.5 eV": 190, "0.75 eV": 156, "1 eV": 116, "1.25 eV": 87, "1.5 eV": 65, "2 eV": 29, "3 eV": 8.0, "5 eV": 1.5}, "plasmonic_quality_−ε1/ε2_at_633_nm": 1.6, "colour_CIELAB": {"L*": 95, "a*": 0, "b*": 0, "C*": 0}, "sunlight_absorbed_by_an_opaque_piece_percent": 14, "daylight_through_a_10_nm_film_percent": 8, "width_of_hyperbolic_range_eV": 0.0, "absorption_of_a_small_sphere_in_water_um2_per_um3": {"400 to 700 nm": 3.5, "700 to 1350 nm": 1.2}, "mean_interband_ε2_from_800_to_2500_nm": 120}, "ground_state": {"method": "r²SCAN", "program": "dft", "energy_above_hull_meV_per_atom": 75, "magnetic_order": "none"}, "notes_on_the_results": {"notes": ["The free electrons' plasma energy is 7.15 eV (7.3 along a, 6.8 along b and 7.3 along c). With the transitions between bands, the lowest plasmon lies at 12.85 eV, where the mean ε₁ rises through zero and ε₂, with the free electrons' part, is 0.09.", "The mean ε₂ of the transitions between bands is already over 1 at 0.3 eV, the lowest energy that is looked at, so no onset is given. A clear window, in which it stays under 1 just above the plasmon, is looked for only where the plasmon lies under 5 eV.", "At 633 nm, depending on the polarisation, it reflects 88% along a, 85% along b and 88% along c, a contrast of 3 points.", "The absorption of a small sphere of it in water has no strong, clear peak between 0.5 and 5 eV, but rises to 39 μm² per μm³ by 5 eV. The sphere's plasmon needs ε₁ near −3.5 and a small ε₂."]}, "run_times": {"this_property": ["r²SCAN single point with independent-particle optics (8 atoms, 384 k-points, 104 bands, k·p interpolation between the k-points): 2.1 min on 4 vCPUs (AMD EPYC)."]}}